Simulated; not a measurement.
{"formula": "Au", "space_group": "Fm-3m", "property": "sound speeds, the Debye temperature, and rough estimates of the thermal conductivity", "method": {"name": "Christoffel's equation for sound, starting from the crystal as relaxed in rev-vdW-DF2", "program": "VASP 6.6.1", "run_in": "rev-vdW-DF2", "by_quantity": ["Debye temperature, longitudinal speed of sound, transverse speed of sound: rev-vdW-DF2, from the elastic constants"], "in_general": "The elastic constants, from strained cells in the ground state's own method, give the speeds and the Debye temperature. Cahill's model gives the conductivity of a glass, and Slack's formula a rough one for the crystal, with no scattering calculated and the anharmonicity guessed from Poisson's ratio. In our test on 51 measured crystals, with r²SCAN's elastic constants, Slack's was typically off by a factor of 2.6, either way. The ground state's own program gives the stresses. Our own scripts fit the elastic constants to them, and apply the published formulas."}, "values": {"longitudinal_sound_speed_of_a_polycrystal_in_km/s": 3.11, "shear_sound_speed_of_a_polycrystal_in_km/s": 1.04, "Debye_mean_of_the_sound_speeds_in_km/s": 1.18, "highest_sound_speed_in_any_direction_in_km/s": 3.22, "lowest_sound_speed_in_any_direction_in_km/s": 0.78, "acoustic_impedance_of_a_polycrystal_in_MRayl": 57.9, "Debye_temperature_from_the_elastic_constants_in_K": 135, "least_lattice_thermal_conductivity_at_300_K_by_Cahill's_model_in_W/(m_K)": 0.41, "lattice_thermal_conductivity_at_300_K_by_Slack's_formula_in_W/(m_K)": null}, "structure": {"cell": {"a": 4.127}, "sites": [["Au", "4a", 0, 0, 0]], "relaxed_in": "rev-vdW-DF2", "starting_structure": "a measured one from the Crystallography Open Database"}, "notes_on_the_results": {"notes": ["Sound, from the elastic constants by VASP's rev-vdW-DF2: in a polycrystal 3.11 km/s lengthwise and 1.04 in shear, from a bulk modulus of 153 GPa, a shear modulus of 20.2 GPa and a density of 18.61 g/cm³. Its acoustic impedance is 57.9 MRayl.", "The three waves' speeds in km/s are 3.01, 1.27 and 1.27 along a. Over all directions they range from 0.78 to 3.22.", "Debye temperature: 135 K, from a mean speed of 1.18 km/s, which is over the single crystal's directions and weights the slowest waves most.", "Cahill's model gives 0.41 W/(m K) at 300 K for the conductivity that its lattice would have as a glass, which is roughly the least that it could have.", "In rev-vdW-DF2 it is a metal, whose electrons carry and scatter heat, so Slack's estimate is left out."]}, "run_times": {"this_calculation": ["The learned potential PET-OMat, finite-difference Hessian to precondition DFT's relaxation, 2 runs (1 atom): 1 s each on 4 vCPUs (AMD EPYC).", "VASP, rev-vdW-DF2 relaxation in a fixed cell for the elastic constants, 2 runs (1 atom, 28×28×28 k-mesh, 1 step): 1.7 to 2.0 min each on 16 vCPUs (Intel Xeon).", "Together these used 60 vCPU-minutes."]}}